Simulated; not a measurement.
{"formula": "NbPd9Bi2", "space_group": "P4/mmm", "property": "optical response and colour of a metal", "method": {"name": "r²SCAN", "program": "dft", "known_error": "In our tests on 21 metals, its reflectance near 633 nm missed the measured one by 4 percentage points in the median, but by 19 to 28 in copper, TiN and AuAl₂, and in an earlier test by 38 in VN."}, "notes": ["The spectrum is that of independent particles, without local fields or spin–orbit coupling. The free electrons' damping isn't calculated, but taken as 0.1 eV. The transitions between bands are smeared by 0.1 eV, and their lifetimes, which would smooth peaks and dips, are left out.", "A reflectance is a flat surface's at normal incidence, and the colour is that of its mirror reflection in daylight. They and ε are means over polarisations. The film is free-standing and has that mean ε, and the sunlight is AM1.5G. The sphere is far smaller than the wavelength, and a value for a range is a mean over photon energy.", "The lowest plasmon is taken as the first energy at which ε₁ rises through zero with an ε₂ under 2, or under 5 if that zero is sharp."], "values": {"unscreened_plasma_energy_of_free_electrons_eV": 3.07, "least_unscreened_plasma_energy_over_polarisations_eV": 2.56, "polarisation_of_plasmon_and_onset": "across c", "lowest_plasmon_eV": null, "interband_onset_eV": null, "reflectance_percent": {"450 nm": 57, "550 nm": 63, "633 nm": 64, "650 nm": 64}, "permittivity_at_633_nm": {"ε1": -4.2, "ε2": 36}, "interband_ε2": {"0.5 eV": 50, "0.75 eV": 53, "1 eV": 44, "1.25 eV": 39, "1.5 eV": 39, "2 eV": 34, "3 eV": 17, "5 eV": 7.9}, "plasmonic_quality_−ε1/ε2_at_633_nm": 0.12, "colour_CIELAB": {"L*": 83, "a*": 0, "b*": 5, "C*": 5}, "sunlight_absorbed_by_an_opaque_piece_percent": 38, "daylight_through_a_10_nm_film_percent": 16, "width_of_hyperbolic_range_eV": 0.0, "absorption_of_a_small_sphere_in_water_um2_per_um3": {"400 to 700 nm": 12, "700 to 1350 nm": 3.5}, "mean_interband_ε2_from_800_to_2500_nm": 45}, "structure": {"cell": {"a": 3.999, "c": 12.567}, "sites": [["Nb", "1a", 0, 0, 0], ["Pd", "1c", 0.5, 0.5, 0], ["Pd", "2e", 0, 0.5, 0.5], ["Pd", "2h", 0.5, 0.5, 0.3131], ["Pd", "4i", 0, 0.5, 0.1487], ["Bi", "2g", 0, 0, 0.3365]], "relaxed_in": "r²SCAN", "starting_structure": "a calculated one from the Alexandria database"}, "ground_state": {"method": "r²SCAN", "program": "dft", "energy_above_hull_meV_per_atom": 35, "magnetic_order": "none"}, "notes_on_the_results": {"notes": ["The free electrons' plasma energy is 3.07 eV (3.3 across c and 2.6 along c). The plasmon is given for light polarised across c, where the crystal conducts best. That polarisation's ε₁ first rises through zero at 0.57 eV, but with an ε₂ of 48 that is too damped to count as a plasmon. That polarisation has no plasmon up to 24 eV.", "For light polarised across c, the ε₂ of the transitions between bands is already over 1 at 0.3 eV, the lowest energy that is looked at, so no onset is given.", "At 633 nm, by axis, ε is −7.8 + 37i across c and 2.9 + 32i along c. Depending on the polarisation, it reflects 67% across c and 60% along c, a contrast of 7 points.", "The absorption of a small sphere of it in water has no strong, clear peak between 0.5 and 5 eV, but rises to 66 μm² per μm³ by 5 eV. The sphere's plasmon needs ε₁ near −3.5 and a small ε₂.", "From 1.82 eV to 2.01 eV, ε₁ is negative for one polarisation and positive for another, and that is the widest of several such stretches. But to count as hyperbolic it has to be larger in size than ε₂ in both, and no such range is 0.05 eV wide. Within that stretch it comes nearest at 1.92 eV, where ε is −6.3 + 39i across c and 4.7 + 32i along c."]}, "run_times": {"this_property": ["r²SCAN single point with independent-particle optics (12 atoms, 288 k-points, 215 bands, k·p interpolation between the k-points): 2.4 min on 4 vCPUs (AMD EPYC)."]}}